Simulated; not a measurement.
{"formula": "Ti3Rh5", "space_group": "Pbam", "property": "plasma frequency and Fermi velocity", "method": {"name": "r²SCAN", "program": "The DFT code and BoltzTraP2 26.3.1", "known_error": "In our tests on 28 metals, its plasma frequencies missed the measured ones by 13% in the median and were mostly too high, most of all in the magnets Fe and FeSn, at 1.7 and 2.6 times the measured."}, "notes": ["BoltzTraP2 interpolated the bands from 2772 irreducible k-points. The sums over the Fermi surface are at 300 K, without spin–orbit coupling. The plasma frequency is Drude's, unscreened. All electrons are taken to have one mean free path λ, which isn't calculated. Correlations that make electrons heavier are left out."], "caution": "The crystal's structure or ground state is in some doubt; see the notes after the results.", "structure": {"cell": {"a": 5.372, "b": 10.418, "c": 4.102}, "sites": [["Ti", "2a", 0, 0, 0], ["Ti", "4h", 0.1595, 0.3562, 0.5], ["Rh", "2c", 0, 0.5, 0], ["Rh", "4g", 0.1065, 0.7649, 0], ["Rh", "4h", 0.1863, 0.107, 0.5]], "relaxed_in": "r²SCAN", "starting_structure": "a measured one from the Crystallography Open Database"}, "values": {"plasma_frequency_eV": 3.07, "rms_fermi_velocity_1e5_m_per_s": 3.21, "resistivity_times_mean_free_path_1e-16_ohm_m2": 18.9, "lowest_plasma_frequency_eV": 2.91, "highest_plasma_frequency_eV": 3.29, "resistivity_times_mean_free_path_along_best_axis_1e-16_ohm_m2": 16.3, "resistivity_times_mean_free_path_along_worst_axis_1e-16_ohm_m2": 22.7}, "ground_state": {"method": "r²SCAN", "program": "dft", "energy_above_hull_meV_per_atom": 0, "magnetic_order": "none"}, "notes_on_the_results": {"notes": ["The plasma frequency is 3.29 eV along b, 3.01 along c and 2.91 along a, with a root mean square of 3.07.", "The resistivity times λ is 16.3 × 10⁻¹⁶ Ω m² along b, 18.7 along c and 22.7 along a, with a harmonic mean of 18.9.", "The remaining notes are on the crystal's structure and ground state.", "Learned potentials relaxed some other structures of this formula and put them higher, and DFT didn't calculate them, so one may still be lower."]}, "run_times": {"this_property": ["r²SCAN single point with band energies, 13 runs (16 atoms, 210 k-points): from 20 s (bands at 72 k-points) to 93 s (bands at 693 k-points) on 16 vCPUs, summing to 9.5 min.", "BoltzTraP2, band interpolation and Boltzmann transport, 5 runs (16 atoms, 9 bands): from 2 s (72 irreducible k-points) to 65 s (2,772 irreducible k-points) on 4 vCPUs (AMD EPYC), summing to 85 s.", "Together these used 2.6 vCPU-hours."]}}